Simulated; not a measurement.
{"formula": "Sr2RhN", "space_group": "P4/mmm", "property": "electric field gradients and quadrupole couplings", "method": {"name": "r²SCAN+rVV10", "program": "dft", "known_error": "In our tests on 74 crystals, 83 quadrupole couplings of various elements lay typically 10% from the measured ones, and within 25% four times in five, though small ones can be far off."}, "notes": ["The gradients are for atoms at rest. Vzz is the tensor's principal value of largest size. A coupling is the size of eQVzz/h, for the isotope's tabulated quadrupole moment Q (Stone, IAEA, INDC(NDS)-0833, 2021)."], "caution": "Some of these results are doubtful; see the notes after them.", "values": {"sites": {"Sr": {"Vzz_1e21_V_per_m2": -14.4, "asymmetry": 0.53, "isotope": "87Sr", "quadrupole_coupling_size_MHz": 106, "highest_NQR_line_MHz": 17.3}, "Rh": {"Vzz_1e21_V_per_m2": -17.7, "asymmetry": 0.0}, "N": {"Vzz_1e21_V_per_m2": -3.61, "asymmetry": 0.0, "Vzz_axis": "along c (towards a neighbouring Rh)", "isotope": "14N", "quadrupole_coupling_size_MHz": 1.79, "highest_NQR_line_MHz": 1.34}}}, "structure": {"cell": {"a": 5.32, "c": 3.786}, "sites": [["Sr", "2e", 0, 0.5, 0.5], ["Rh", "1a", 0, 0, 0], ["N", "1b", 0, 0, 0.5]], "relaxed_in": "r²SCAN+rVV10", "starting_structure": "a calculated one from the Alexandria database"}, "ground_state": {"method": "r²SCAN+rVV10", "program": "dft", "energy_above_hull_meV_per_atom": 37, "magnetic_order": "none"}, "notes_on_the_results": {"notes": ["By Löwdin's projections, N's p orbital along the axis of Vzz holds 1.43 electrons, and the two across it 1.35 each on average. These counts move charge from anions to cations, so they compare only between sites with like neighbours, and to about 0.03 electron. In our tests an imbalance of under 0.2 electron followed the gradient poorly.", "At Sr and Rh, a coarser mesh of k-points may change the gradient by up to a quarter, or by 0.04 × 10²¹ V/m² where it is small."]}, "run_times": {"this_property": ["r²SCAN+rVV10 single point with electric field gradients, 2 runs (4 atoms): 8 s (3,630 k-points) and 13 s (9,000 k-points) on 16 vCPUs (AMD EPYC).", "r²SCAN+rVV10 single point (4 atoms, 1,944 k-points): 18 s on 4 vCPUs (AMD EPYC).", "Together these used 6.8 vCPU-minutes."]}}